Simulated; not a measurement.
{"step": "AlCl3F* → AlCl3* + F*", "face": "RuAl(110)", "about": "Part of a network of reactions for the thermal atomic layer deposition of RuAl on itself. The slab was cut from the crystal at rev-vdW-DF2's lattice (a = 2.993 Å), and is 6.3 Å thick, with its lowest 50% of atoms held and Al and Ru outermost. In rev-vdW-DF2 its surface energy is 42% above that of the lowest face that was tried, (100), at chemical potentials midway between those of the film's equilibria with its two neighbouring solids. In rev-vdW-DF2's tests of this slab with Cl, CO and an adatom, a finer k-mesh than the energies' moved an energy of adsorption by up to 0.007 eV (0.4%), a wider cell (where the site was the same) by 0.01 eV (0.6%), and more held layers by 0.05 eV (2.7%), where the percentages are of those energies' mean size. The clean slab has no moment in rev-vdW-DF2, but r²SCAN+rVV10 has a magnetic state that is 1 meV an atom lower, which isn't used.", "method": "Plane-wave PAW DFT in our DFT code. rev-vdW-DF2 made the structures and vibrations, from starts that learned potentials proposed, and r²SCAN+rVV10, optB88-vdW and RPBE are single points on those structures. optB88-vdW is close kin to rev-vdW-DF2, so their agreement shows little, and RPBE has no dispersion, so it binds large fragments too weakly. A star marks what is adsorbed. Each fragment is alone in its cell on a clean face, where a film that grows is crowded and rough. Energies are electronic, with no zero-point energy unless they say so. The slab is Al32Ru32, with its lowest 32 atoms held, in a cell of 1.01 nm² by 25 Å, with a dipole correction. Its k-mesh is 2×2 shifted for structures and 3×3 for energies, which are extrapolated from a Gaussian smearing of 0.2 eV. Each energy had a search for lower electronic states. rev-vdW-DF2's also tested for a magnet, and the other methods have spin only where it found one. Wavenumbers are with the slab held still, so by the reduced mass the stretch of a bond to one of its atoms is too low, by up to about half where that atom is much the lighter. Reactants and products are each at their lowest found, and apart, from runs that aren't among those timed here. For a metal complex that any cycle doses, a whole silane, H2, O2, O3 and N2O, that is only among the forms in which it lands from the gas. Atoms count as bonded within 1.22 times the sum of their covalent radii plus 0.1 Å, and hollows of different stacking aren't told apart.", "search": "The learned potential PET-MAD began 36 scans and 80 guesses with the bonds half made, and refined the lowest. Another learned potential climbed from 32 copies of the lowest tops. DFT tried 1 of the lowest paths, and a lower one may exist. Moves between sites and conformers are taken to be faster than the step. One calculator jumped between all these structures, which is the likely cause of any warning on its trajectory's energy.", "known_errors": ["Against 15 barriers of small molecules on Ru, Rh, Ir and NiAl, derived from measurements (three are those of functionals that match molecular beams, one of them RPBE), the mean absolute error was 0.41 eV (46% of the mean size) in rev-vdW-DF2, 0.50 (55%) in r²SCAN+rVV10, 0.35 (39%) in optB88-vdW and 0.16 (18%) in RPBE. On average rev-vdW-DF2 put the 7 from the gas 0.56 eV (77%) too low, the 5 splittings on the surface 0.29 eV (31%) too low and the 3 recombinations 0.28 eV (22%) too high. In rev-vdW-DF2, 29 differences between them of over 0.2 eV (0.87 on average) were 58% off, and 86% had the right sign. So rev-vdW-DF2 missed our pass mark (0.2 eV and 25%, with differences under 50% off and 85% right in sign). RPBE met it. Trends between faces are barely tested. No measured case had a halogen, a precursor or a large ligand, or was on Mo or a silicide.", "In all 26 whole reactions that were checked against tabulated enthalpies (of metal halides, carbonyls and RuO₄), all four methods put the way from the gaseous precursor to the film too far uphill, by a mean 1.6 to 1.9 eV a molecule (47% to 57% of the mean size). Their spread doesn't show this error, and how it's shared among the steps is unknown.", "A random 162 steps were searched again on PET-MAD alone, about three times as hard and from another seed. In rev-vdW-DF2 its top was over 0.1 eV lower (about 14% of a typical barrier) in 24, and that much higher in 11. Only 10 of the lower ones were converged saddles that lead to the products, and those were at most 0.5 eV lower.", "As a test of the program alone, VASP made r²SCAN+rVV10 single points on the same structures for 1099 steps of smaller fragments without spin. Its barriers differed from our DFT code's by a mean 0.004 eV (0.6% of their mean size), and by at most 0.03."], "outcome": "The top is a saddle that was converged on DFT's forces, with a negative curvature along its mode. DFT relaxations from its two sides gave the structures before and after it. Those could stop at 0.05 eV/Å, so either may be a shelf and no true minimum. It's the highest point of a path of several stages, not all of which DFT followed.", "top_above_the_reactants_eV": {"rev-vdW-DF2": 0.75, "r²SCAN+rVV10": 0.8, "optB88-vdW": 0.8, "RPBE": 0.88, "range": "0.13 eV, 16% of their mean size (0.05 eV without RPBE)"}, "reaction_energy_eV": {"rev-vdW-DF2": 0.25, "r²SCAN+rVV10": 0.25, "optB88-vdW": 0.32, "RPBE": 0.41, "range": "0.16 eV, 52% of their mean size (0.07 eV without RPBE)", "signs": "agree"}, "rates": {"about": "By transition-state theory, at kT/h over the highest in free energy of the top and the two sides, with no tunnelling, diffusion or count of equivalent paths. Where two fragments meet, a constant is per site, and is to be multiplied by both coverages. The adsorbate's atoms vibrate harmonically on a rigid slab, with imaginary modes and those under 50 cm⁻¹ raised to that, which understates the entropy of what is loosely bound.", "°C": [200, 300, 400], "forward": {"rev-vdW-DF2_zero_point_change_to_the_top_eV": -0.04, "rev-vdW-DF2_prefactor_over_the_top_at_300_°C_per_s": "5.6e+12", "log10_rate_constant_per_s": {"rev-vdW-DF2": [5.1, 6.4, 7.4], "r²SCAN+rVV10": [4.5, 6.0, 7.0], "optB88-vdW": [4.6, 6.0, 7.1], "RPBE": [3.7, 5.4, 6.5], "range": [1.4, 1.0, 0.9], "range_without_RPBE": [0.6, 0.4, 0.4]}}, "backward": {"rev-vdW-DF2_zero_point_change_to_the_top_eV": 0.0, "rev-vdW-DF2_prefactor_over_the_top_at_300_°C_per_s": "1.7e+12", "log10_rate_constant_per_s": {"rev-vdW-DF2": [6.9, 7.8, 8.5], "r²SCAN+rVV10": [6.3, 7.4, 8.1], "optB88-vdW": [7.2, 8.1, 8.7], "RPBE": [7.3, 8.1, 8.7], "range": [1.0, 0.7, 0.6], "range_without_RPBE": [0.9, 0.7, 0.6]}}}, "in_rev-vdW-DF2": {"apart": {"AlCl3F*": "Cl to 1 Ru (×2); F to 1 Al", "AlCl3*": "Al to 1 Al and 2 Ru; Cl to 1 Ru (×2)", "F*": "F to 2 Al"}, "along_the_path": {"before": {"eV_against_the_top_on_the_structures_mesh": -0.08, "parting_Al1–F5_Å": 1.87, "bonded": "Al to 2 Al and 1 Ru; Cl to 1 Ru (×2); F to 1 Al"}, "top": {"eV_against_the_top_on_the_structures_mesh": 0.0, "parting_Al1–F5_Å": 2.2, "bonded": "Al to 1 Al and 2 Ru; Cl to 1 Ru (×2); F to 1 Al"}, "after": {"eV_against_the_top_on_the_structures_mesh": -0.43, "parting_Al1–F5_Å": 4.37, "bonded": "Al to 1 Al and 2 Ru; Cl to 1 Ru (×2); F to 1 Al and 1 Ru"}}, "at_the_top": {"bonds_to_the_slab_Å": {"Al1–Ru(s)": [2.66, 3.15], "Al1–Al(s)": [2.73], "Cl3–Ru(s)": [2.46], "Cl4–Ru(s)": [2.64], "F5–Al(s)": [1.81]}, "own_bonds_Å": {"Al1–Cl2": 2.13, "Al1–Cl3": 2.33, "Al1–Cl4": 2.22, "Al1–F5": 2.2}, "bader_charge_e": -0.91, "bader_charges_e": {"Al1": 2.14, "Cl2": -0.77, "Cl3": -0.67, "Cl4": -0.7, "F5": -0.91}, "work_function_eV": {"clean": 4.91, "with_it": 5.62}, "d_band_centre_of_the_bonded_atoms_when_clean_eV": -0.83, "largest_move_of_a_slab_atom_Å": 0.17, "wavenumbers_cm-1": "88i 29 49 61 63 131 140 154 178 195 235 274 347 422 517", "structure_Å": "Al1 0.00 0.00 2.27; Cl2 -1.63 0.47 3.57; Cl3 -0.12 -2.31 2.56; Cl4 2.18 0.22 2.60; F5 0.06 2.16 1.85; Al(s) -1.24 0.18 -0.15; Ru(s) 1.45 0.22 0.06; Ru(s) -0.39 -2.26 0.11; Al(s) 0.46 2.65 0.16"}}, "run_times": ["a search for a fragment's poses with the learned potential PET-MAD (69 atoms): 437 s on 16 vCPUs (AMD EPYC).", "a search for a step's saddles with the learned potential PET-MAD (69 atoms): 2,046 s on 16 vCPUs (Intel Xeon).", "rev-vdW-DF2 search for a saddle and its ends in our DFT code, with the learned potential PET-MAD choosing the steps, 2 runs (69 atoms): 387 to 566 s each on 16 vCPUs (AMD EPYC, Intel Xeon).", "rev-vdW-DF2 relaxation of a slab in our DFT code (64 atoms): 22 s on 16 vCPUs (AMD EPYC).", "rev-vdW-DF2 single point on a slab in our DFT code, with a search for lower electronic states, 3 runs (64 to 69 atoms): 15 to 615 s each on 16 vCPUs (AMD EPYC, Intel Xeon).", "r²SCAN+rVV10 single point on a slab in our DFT code, with a search for lower electronic states, 2 runs (64 to 69 atoms): 114 to 202 s each on 16 vCPUs (AMD EPYC, Intel Xeon).", "optB88-vdW single point on a slab in our DFT code, with a search for lower electronic states, 2 runs (64 to 69 atoms): 28 to 29 s each on 16 vCPUs (AMD EPYC).", "RPBE single point on a slab in our DFT code, with a search for lower electronic states, 2 runs (64 to 69 atoms): 24 to 39 s each on 16 vCPUs (AMD EPYC, Intel Xeon).", "searches for saddles and their ends with a learned potential, and not DFT (69 atoms): 6 s on one shared H100.", "rev-vdW-DF2 force constants of an adsorbate by finite differences in our DFT code (69 atoms): 418 s on 16 vCPUs (Intel Xeon)."]}